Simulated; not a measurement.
{"formula": "AmTaO2N", "space_group": "Ama2", "property": "Bader charges", "method": {"name": "r²SCAN, with Bader's analysis of the density", "program": "our DFT code", "known_error": "In our tests on over 100 crystals, our DFT code's and VASP's mean charges of an element differed by 0.01 e in the median, and by about 0.3 e at most, in perchlorates, where our DFT code's match a calculation with all the electrons."}, "notes": ["A Bader charge is not an oxidation state: in a salt it's usually smaller, and in an alloy it also counts how the atoms share the space.", "Our own script averages the atoms' charges, and gives any maximum of the density on a bond between two like atoms of a non-metal or metalloid to those atoms.", "Electrons between the atoms, as in an electride, count as an atom's unless the density has a maximum there.", "The values leave out spin–orbit coupling.", "The remaining notes are on the crystal's structure and ground state.", "Nearly all the compounds of Am from which the hull is built are copies of like elements' compounds, so a missing competing phase is likelier than usual.", "A partly filled 5f shell has several states in r²SCAN, and a calculation can end in one that is up to 0.1 eV per atom above the lowest, with another gap and another ranking of the magnetic orders. In our tests, r²SCAN's volumes for metals with moments on americium ran from 4 to 15% too large. In our tests against measurement, r²SCAN bound trivalent americium too weakly, by about 0.8 eV for each Am atom, and tetravalent by 0.4. So it can make americium divalent where it really isn't.", "The ground state's moments on americium are the spins alone, without the orbital moments that spin–orbit coupling brings. In trivalent americium, the usual kind, the orbital moment cancels the spin, so americium may really have no moment.", "DFT can miss strong correlation in the 5f bands of americium, so the real states at the Fermi level may be quite different.", "Without a U, r²SCAN can turn an insulating oxide or halide with moments into a metal.", "r²SCAN can give a metal moments that are too large, or that the real one lacks, and can choose the wrong order."], "caution": "The crystal's structure or ground state is in some doubt; see the notes after the results.", "structure": {"cell": {"a": 7.979, "b": 8.186, "c": 7.892}, "sites": [["Am", "4b", 0.25, 0.0023, 0.0075], ["Am", "4b", 0.25, 0.0052, 0.5], ["Ta", "8c", 0.0086, 0.2567, 0.755], ["O", "4a", 0, 0, 0.771], ["O", "4b", 0.25, 0.2585, 0.3138], ["O", "8c", 0.0549, 0.2589, 0.0091], ["N", "4a", 0, 0, 0.2511], ["N", "4b", 0.25, 0.2446, 0.7056]], "relaxed_in": "r²SCAN", "starting_structure": "a guess, made by putting other elements into another crystal's structure, with its cell estimated from like compounds, by learned potentials and a fit to DFT's volumes"}, "values": {"mean_charges_e": {"Am": 1.68, "Ta": 2.72, "O": -1.37, "N": -1.66}, "mean_basin_volumes_Å3": {"Am": 18.6, "Ta": 9.4, "O": 11.8, "N": 12.8}}, "ground_state": {"method": "r²SCAN", "program": "our DFT code", "energy_above_hull_meV_per_atom": 13, "magnetic_order": "antiferromagnetic"}, "notes_on_the_results": {"notes": ["The remaining notes are on the crystal's structure and ground state.", "Spin–orbit coupling takes the ground state's density of states at the Fermi level from 0.12 to 0.50 per eV per atom. So large a change may come from a sharp peak, and is then unreliable."]}, "run_times": {"this_property": ["Our DFT code, r²SCAN single point with Bader charges (20 atoms, 392 k-points, spin-polarised): 3.5 min on 16 vCPUs (Intel Xeon)."]}}